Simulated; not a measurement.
{"formula": "Nb2AuAl3", "space_group": "P6_3/mmc", "property": "optical response and colour of a metal", "method": {"name": "r²SCAN", "program": "dft", "known_error": "In our tests on 21 metals, its reflectance near 633 nm missed the measured one by 4 percentage points in the median, but by 19 to 28 in copper, TiN and AuAl₂, and in an earlier test by 38 in VN."}, "notes": ["The spectrum is that of independent particles, without local fields or spin–orbit coupling. The free electrons' damping isn't calculated, but taken as 0.1 eV. The transitions between bands are smeared by 0.1 eV, and their lifetimes, which would smooth peaks and dips, are left out.", "A reflectance is a flat surface's at normal incidence, and the colour is that of its mirror reflection in daylight. They and ε are means over polarisations. The film is free-standing and has that mean ε, and the sunlight is AM1.5G. The sphere is far smaller than the wavelength, and a value for a range is a mean over photon energy. The dip is the lowest clear local minimum from 390 to 750 nm, and its place is only rough.", "The lowest plasmon is taken as the first energy at which ε₁ rises through zero with an ε₂ under 2, or under 5 if that zero is sharp. The strongest peak of energy loss can lie far higher. Over 8 eV ε₁ often grazes zero, so the plasmon can be many eV wide, and another zero could have counted. Its energy hasn't been tested against measurement."], "values": {"unscreened_plasma_energy_of_free_electrons_eV": 2.53, "least_unscreened_plasma_energy_over_polarisations_eV": 1.92, "polarisation_of_plasmon_and_onset": "along c", "lowest_plasmon_eV": 19.3, "interband_onset_eV": null, "reflectance_percent": {"450 nm": 53, "550 nm": 55, "633 nm": 53, "650 nm": 52}, "permittivity_at_633_nm": {"ε1": 9.0, "ε2": 24}, "dip_in_reflectance": {"wavelength_nm": 390, "reflectance_percent": 45}, "interband_ε2": {"0.5 eV": 49, "0.75 eV": 45, "1 eV": 38, "1.25 eV": 31, "1.5 eV": 25, "2 eV": 25, "3 eV": 14, "5 eV": 10}, "colour_CIELAB": {"L*": 79, "a*": -1, "b*": 1, "C*": 2}, "sunlight_absorbed_by_an_opaque_piece_percent": 45, "daylight_through_a_10_nm_film_percent": 18, "width_of_hyperbolic_range_eV": 0.0, "absorption_of_a_small_sphere_in_water_um2_per_um3": {"400 to 700 nm": 12, "700 to 1350 nm": 4.4}, "mean_interband_ε2_from_800_to_2500_nm": 37}, "structure": {"cell": {"a": 5.213, "c": 8.15}, "sites": [["Nb", "4f", "1/3", "2/3", 0.0732], ["Au", "2a", 0, 0, 0], ["Al", "6h", 0.8276, 0.6552, 0.25]], "relaxed_in": "r²SCAN", "starting_structure": "a calculated one from the Open Quantum Materials Database"}, "ground_state": {"method": "r²SCAN", "program": "dft", "energy_above_hull_meV_per_atom": 0, "magnetic_order": "none"}, "notes_on_the_results": {"notes": ["The free electrons' plasma energy is 2.53 eV (1.9 across c and 3.4 along c). The plasmon is given for light polarised along c, where the crystal conducts best. That polarisation's ε₁ first rises through zero at 0.43 eV, but with an ε₂ of 57 that is too damped to count as a plasmon. The lowest zero that is sharp, or has little loss, is the plasmon at 19.30 eV.", "For light polarised along c, the ε₂ of the transitions between bands is already over 1 at 0.3 eV, the lowest energy that is looked at, so no onset is given. A clear window, in which it stays under 1 just above the plasmon, is looked for only where the plasmon lies under 5 eV.", "At 633 nm, depending on the polarisation, it reflects 52% across c and 55% along c, a contrast of 4 points by the unrounded values.", "The absorption of a small sphere of it in water has no strong, clear peak between 0.5 and 5 eV, but rises to 41 μm² per μm³ by 5 eV. The sphere's plasmon needs ε₁ near −3.5 and a small ε₂.", "From 5.29 eV to 6.28 eV, ε₁ is negative for one polarisation and positive for another, and that is the widest of several such stretches. But to count as hyperbolic it has to be larger in size than ε₂ in both, and no such range is 0.05 eV wide. Within that stretch it comes nearest at 5.80 eV, where ε is 1.5 + 10i across c and −3.3 + 13i along c."]}, "run_times": {"this_property": ["r²SCAN single point with independent-particle optics (12 atoms, 486 k-points, 78 empty bands, k·p interpolation between the k-points): 15 min on 4 vCPUs (AMD EPYC)."]}}